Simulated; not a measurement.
{"formula": "BaVN2", "space_group": "Cmce", "property": "infrared spectrum", "method": {"name": "r²SCAN, from the harmonic vibrations at Γ and the Born charges", "program": "dft", "known_error": "In our tests of r²SCAN on 200 measured infrared and Raman lines of 41 crystals, half of the frequencies were within 1.6% and nine in ten within 7%, soft ones worst, but no intensity was compared with a measurement."}, "notes": ["By symmetry, the optical modes are 7Ag + 5B1g + 4B2g + 8B3g, seen in Raman spectra alone; 7B1u + 6B2u + 4B3u, seen in infrared spectra alone; and 4Au, seen in neither.", "Only a few kinds of bond are examined in naming a mode's motion, so it may also stretch others.", "The lines are at their harmonic, transverse frequencies. Stability away from Γ wasn't calculated. Intensities are areas, averaged over directions and for a mole of the formula as it's written. A relative one has the largest as 100, and is null where symmetry forbids the line. Brackets give the direction of the field that is absorbed. Only the main shares of the kinetic energy are given."], "caution": "The crystal's structure or ground state is in some doubt; see the notes after the results.", "structure": {"cell": {"a": 5.785, "b": 11.855, "c": 7.709}, "sites": [["Ba", "8f", 0, 0.1692, 0.0701], ["V", "8f", 0, 0.0549, 0.642], ["N", "8e", 0.25, 0.3838, 0.25], ["N", "8f", 0, 0.1032, 0.412]], "relaxed_in": "r²SCAN", "starting_structure": "a calculated one from the Materials Project"}, "values": {"infrared_active_lines": 17, "strongest_line_cm-1": 712, "its_intensity_km_per_mol": 1762, "total_intensity_km_per_mol": 3440, "highest_polar_longitudinal_frequency_cm-1": 840, "lines": [{"frequency_cm-1": 64, "symmetry": "Au", "relative_intensity": null, "raman_active": false, "kinetic_energy": "Ba 81%"}, {"frequency_cm-1": 80, "symmetry": "B1u (∥ c)", "relative_intensity": 0, "raman_active": false, "kinetic_energy": "Ba 97%"}, {"frequency_cm-1": 83, "symmetry": "B1g", "relative_intensity": null, "raman_active": true, "kinetic_energy": "Ba 74%"}, {"frequency_cm-1": 95, "symmetry": "B3g", "relative_intensity": null, "raman_active": true, "kinetic_energy": "Ba 99%"}, {"frequency_cm-1": 97, "symmetry": "Ag", "relative_intensity": null, "raman_active": true, "kinetic_energy": "Ba 98%"}, {"frequency_cm-1": 103, "symmetry": "B3u (∥ a)", "relative_intensity": 9, "raman_active": false, "kinetic_energy": "V 37%, Ba 36%, N 27%"}, {"frequency_cm-1": 107, "symmetry": "Ag", "relative_intensity": null, "raman_active": true, "kinetic_energy": "Ba 98%"}, {"frequency_cm-1": 110, "symmetry": "B3g", "relative_intensity": null, "raman_active": true, "kinetic_energy": "Ba 100%"}, {"frequency_cm-1": 112, "symmetry": "B2g", "relative_intensity": null, "raman_active": true, "kinetic_energy": "Ba 94%"}, {"frequency_cm-1": 119, "symmetry": "B2u (∥ b)", "relative_intensity": 0, "raman_active": false, "kinetic_energy": "Ba 94%"}, {"frequency_cm-1": 127, "symmetry": "Au", "relative_intensity": null, "raman_active": false, "kinetic_energy": "N 54%, V 27%, Ba 18%"}, {"frequency_cm-1": 128, "symmetry": "B1u (∥ c)", "relative_intensity": 8, "raman_active": false, "kinetic_energy": "V 47%, Ba 34%, N 20%"}, {"frequency_cm-1": 139, "symmetry": "B1g", "relative_intensity": null, "raman_active": true, "kinetic_energy": "N 44%, V 31%, Ba 25%"}, {"frequency_cm-1": 140, "symmetry": "B2u (∥ b)", "relative_intensity": 7, "raman_active": false, "kinetic_energy": "Ba 38%, V 35%, N 26%"}, {"frequency_cm-1": 167, "symmetry": "B2g", "relative_intensity": null, "raman_active": true, "kinetic_energy": "N 71%, V 24%"}, {"frequency_cm-1": 198, "symmetry": "B3u (∥ a)", "relative_intensity": 0, "raman_active": false, "kinetic_energy": "N 98%"}, {"frequency_cm-1": 203, "symmetry": "Ag", "relative_intensity": null, "raman_active": true, "kinetic_energy": "V 53%, N 44%"}, {"frequency_cm-1": 205, "symmetry": "B2u (∥ b)", "relative_intensity": 5, "raman_active": false, "kinetic_energy": "V 72%, N 25%"}, {"frequency_cm-1": 210, "symmetry": "B1u (∥ c)", "relative_intensity": 2, "raman_active": false, "kinetic_energy": "V 67%, N 29%"}, {"frequency_cm-1": 220, "symmetry": "B1g", "relative_intensity": null, "raman_active": true, "kinetic_energy": "N 76%, V 24%"}, {"frequency_cm-1": 241, "symmetry": "B3g", "relative_intensity": null, "raman_active": true, "kinetic_energy": "V 53%, N 46%"}, {"frequency_cm-1": 332, "symmetry": "B2g", "relative_intensity": null, "raman_active": true, "kinetic_energy": "N 78%, V 22%"}, {"frequency_cm-1": 339, "symmetry": "Ag", "relative_intensity": null, "raman_active": true, "kinetic_energy": "V 66%, N 33%"}, {"frequency_cm-1": 339, "symmetry": "B3g", "relative_intensity": null, "raman_active": true, "kinetic_energy": "V 75%, N 25%"}, {"frequency_cm-1": 342, "symmetry": "Au", "relative_intensity": null, "raman_active": false, "kinetic_energy": "N 97%"}, {"frequency_cm-1": 344, "symmetry": "B1g", "relative_intensity": null, "raman_active": true, "kinetic_energy": "N 86%"}, {"frequency_cm-1": 366, "symmetry": "B3u (∥ a)", "relative_intensity": 14, "raman_active": false, "kinetic_energy": "N 80%, V 20%"}, {"frequency_cm-1": 369, "symmetry": "B1u (∥ c)", "relative_intensity": 5, "raman_active": false, "kinetic_energy": "N 72%, V 28%"}, {"frequency_cm-1": 405, "symmetry": "B2u (∥ b)", "relative_intensity": 0, "raman_active": false, "kinetic_energy": "N 97%", "motion": "stretches V–N"}, {"frequency_cm-1": 424, "symmetry": "B3g", "relative_intensity": null, "raman_active": true, "kinetic_energy": "N 69%, V 30%"}, {"frequency_cm-1": 437, "symmetry": "B1u (∥ c)", "relative_intensity": 0, "raman_active": false, "kinetic_energy": "N 97%", "motion": "stretches V–N"}, {"frequency_cm-1": 528, "symmetry": "B2u (∥ b)", "relative_intensity": 1, "raman_active": false, "kinetic_energy": "N 67%, V 33%", "motion": "stretches V–N"}, {"frequency_cm-1": 540, "symmetry": "Ag", "relative_intensity": null, "raman_active": true, "kinetic_energy": "N 82%, V 18%", "motion": "stretches V–N"}, {"frequency_cm-1": 542, "symmetry": "Au", "relative_intensity": null, "raman_active": false, "kinetic_energy": "V 62%, N 38%"}, {"frequency_cm-1": 548, "symmetry": "B2g", "relative_intensity": null, "raman_active": true, "kinetic_energy": "V 53%, N 47%"}, {"frequency_cm-1": 549, "symmetry": "B3g", "relative_intensity": null, "raman_active": true, "kinetic_energy": "N 82%, V 18%", "motion": "stretches V–N"}, {"frequency_cm-1": 582, "symmetry": "Ag", "relative_intensity": null, "raman_active": true, "kinetic_energy": "N 55%, V 45%"}, {"frequency_cm-1": 672, "symmetry": "B3g", "relative_intensity": null, "raman_active": true, "kinetic_energy": "N 82%, V 18%", "motion": "stretches V–N"}, {"frequency_cm-1": 702, "symmetry": "Ag", "relative_intensity": null, "raman_active": true, "kinetic_energy": "N 84%, V 16%", "motion": "stretches V–N"}, {"frequency_cm-1": 712, "symmetry": "B1g", "relative_intensity": null, "raman_active": true, "kinetic_energy": "N 81%, V 19%", "motion": "stretches V–N"}, {"frequency_cm-1": 712, "symmetry": "B3u (∥ a)", "relative_intensity": 100, "raman_active": false, "kinetic_energy": "N 82%, V 18%", "motion": "stretches V–N"}, {"frequency_cm-1": 724, "symmetry": "B1u (∥ c)", "relative_intensity": 8, "raman_active": false, "kinetic_energy": "N 73%, V 27%", "motion": "stretches V–N"}, {"frequency_cm-1": 746, "symmetry": "B2u (∥ b)", "relative_intensity": 20, "raman_active": false, "kinetic_energy": "N 71%, V 29%", "motion": "stretches V–N"}, {"frequency_cm-1": 834, "symmetry": "B1u (∥ c)", "relative_intensity": 12, "raman_active": false, "kinetic_energy": "N 96%", "motion": "stretches V–N"}, {"frequency_cm-1": 840, "symmetry": "B3g", "relative_intensity": null, "raman_active": true, "kinetic_energy": "N 95%", "motion": "stretches V–N"}]}, "ground_state": {"method": "r²SCAN", "program": "dft", "energy_above_hull_meV_per_atom": 25, "magnetic_order": "none"}, "notes_on_the_results": {"notes": ["The Born charges, as means over directions and each element's atoms, are 3.01 for Ba, 1.53 for V and −2.27 for N. A line's dipole needn't follow from the mean Born charges, since their principal values run from −0.20 to 3.94 for V and from −4.97 to −1.01 for N.", "The remaining notes are on the crystal's structure and ground state.", "In r²SCAN, a gap as narrow as this crystal's is often half the real one, or less."]}, "run_times": {"this_property": ["r²SCAN DFPT Γ-point phonons, permittivity and Born charges with their ground state (16 atoms, 160 k-points, further k-points of its own for the field's response): 85 s on 16 vCPUs (AMD EPYC)."]}}